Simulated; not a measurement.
{"formula": "C5H8N2O", "space_group": "P-1", "property": "effective masses", "method": {"name": "r²SCAN+rVV10 without spin–orbit coupling or phonons, as the bare bands' conductivity masses, averaged over each edge's carriers at 300 K", "program": "The DFT code and BoltzTraP2 26.3.1"}, "notes": ["A carrier's mass is the harmonic mean over directions.", "The distance to the next band is the least at one k-point, among the states within 0.1 eV of the edge.", "Coordinates of k are in the reciprocal axes of the conventional cell.", "The remaining notes are on the crystal's structure and ground state.", "In a crystal of molecules, the gap in r²SCAN+rVV10 was typically 35 to 45% narrower than by G₀W₀ in our tests."], "caution": "The crystal's structure or ground state is in some doubt; see the notes after the results.", "values": {"electron_mass_mₑ": 3.5, "electron_masses_by_direction_mₑ": {"at 13° from the normal to the ab plane": 2.1, "at 8° from a": 3.7, "at 22° from the normal to the ac plane": 8.4}, "electron_density_of_states_mass_mₑ": 6.1, "effective_density_of_conduction_states_at_300_K_per_cm3": 3.8e+20, "conduction_bottom_at": "Γ", "distance_to_the_next_conduction_band_eV": 0.25, "hole_mass_mₑ": 12, "hole_masses_by_direction_mₑ": {"at 29° from [111]": 6.6, "at 21° from [01−1]": 16, "at 9° from [1−1−1]": 35}, "hole_density_of_states_mass_mₑ": 14, "effective_density_of_valence_states_at_300_K_per_cm3": 1.4e+21, "valence_top_at": "near k = (−0.39, 0.2, 0.57)", "distance_to_the_next_valence_band_eV": 0.24}, "structure": {"cell": {"a": 5.517, "b": 6.181, "c": 8.74, "alpha": 97.8, "beta": 97.85, "gamma": 109.17}, "sites": [["C", "2i", 0.0699, 0.0536, 0.3081], ["C", "2i", 0.1255, 0.8327, 0.2432], ["C", "2i", 0.1346, 0.3385, 0.8608], ["C", "2i", 0.2106, 0.7337, 0.3736], ["C", "2i", 0.3403, 0.8954, 0.1456], ["H", "2i", 0.0191, 0.1302, 0.2087], ["H", "2i", 0.0908, 0.9887, 0.6282], ["H", "2i", 0.2444, 0.1808, 0.3864], ["H", "2i", 0.2584, 0.5057, 0.6797], ["H", "2i", 0.2732, 0.9699, 0.0496], ["H", "2i", 0.3809, 0.7419, 0.0978], ["H", "2i", 0.4826, 0.5789, 0.8578], ["H", "2i", 0.5181, 1.025, 0.219], ["O", "2i", 0.1866, 0.3185, 0.9988], ["N", "2i", 0.2796, 0.6578, 0.4778], ["N", "2i", 0.2994, 0.488, 0.7931]], "relaxed_in": "r²SCAN+rVV10", "starting_structure": "a measured one from the Crystallography Open Database"}, "ground_state": {"method": "r²SCAN+rVV10", "program": "dft", "energy_above_hull_meV_per_atom": 154, "magnetic_order": "none"}, "notes_on_the_results": {"notes": ["The remaining notes are on the crystal's structure and ground state.", "Its volume ends 12% smaller and its cell's a ends 6% shorter than in the measured structure from which it began. The calculation leaves out thermal and zero-point expansion.", "Learned potentials relaxed some other structures of this formula and put them higher, and DFT didn't calculate them, so one may still be lower."], "on_the_method": {"known_error": "We have no test on crystals of molecules or on bands as narrow as its electrons' and holes', whose masses depend strongly on the functional, and whose real carriers often hop as small polarons."}}, "run_times": {"this_property": ["r²SCAN+rVV10 single point with band energies, 6 runs (32 atoms, 40 k-points): from 5 s (bands at 2 k-points) to 14 s (bands at 320 k-points) on 16 vCPUs, summing to 60 s.", "BoltzTraP2, band interpolation and Boltzmann transport (32 atoms, 4 bands, 431 irreducible k-points): 6 s on 4 vCPUs (AMD EPYC).", "Together these used 16 vCPU-minutes."]}}